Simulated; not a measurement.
{"material": "amorphous Ge₂₄Ga₁₂Te₆₄", "family": "selector and phase-change alloys", "design": {"base": "Te", "second": "Ga", "second_percent": 12, "third": "Ge", "third_percent": 24, "fourth": null, "fourth_percent": 0}, "nominal_atomic_percent": {"Ga": 12.0, "Ge": 24.0, "Te": 64.0}, "method": "One cell of this glass, which learned potentials quenched from the melt and DFT then relaxed. One cell's values scatter about the glass's. The melts were cooled under a load, which was chosen to bring six trial glasses near their measured densities. So fast a quench leaves more disorder than a real glass has, and the composition may really crystallise or unmix. VASP then calculated the cells in r²SCAN+rVV10 at one k-point, without spin. A cell counts as relaxed if no force is over 0.15 eV/Å. A learned potential proposes how the ions follow a strain or a field, and directions in which it slides are pinned. That can leave one cell's modulus a fifth too high. The moduli are Voigt's averages, an upper bound. Neighbours are counted within 0.4 Å of the sum of their covalent radii but not across four-membered rings, and their means are over the atoms. The mean bond length averages each kind of bond's median. The formation energy is from the elements' crystals and molecules, whose runs had their own cutoff and k-meshes, with no correction. The electrons' responses are plain r²SCAN's. The spectrum is of independent electrons on a finer mesh, with the empty bands raised by HSE06's shift. Tauc's line is fitted where α is 100,000 to 400,000 per cm. The index is at 1550 nm, from that spectrum alone. The index leaves out the defects' absorption, below the Tauc gap or under 0.25 eV in r²SCAN. A nearly gapless cell's index can be a fifth from the others'.", "check_against_measurements": {"summary": "Against measurements on chalcogenide films and glasses, this method's mean error, and its root-mean-square error in a change, were: density 3% low and 4% (32 cases, and 1 with no value); Young's modulus 14% low and 20% (32 cases); index 7% high and 11% (18 cases); dielectric constant κ 4% high and 24% (8 cases, and 2 with no value); Tauc gap 22% low and 29% (27 cases). Over amorphous materials of all sorts, they were 1% high and 2% for 50 bond lengths, and 1% high and 13% for 53 coordination numbers. Between like materials the Tauc gap did no better than predicting no change. There were too few cases to judge dielectric constant κ. No formation energy or thermal conductivity was compared.", "properties": {"density": {"bar": "met", "least_change_taken_as_resolved": "10%"}, "Young's modulus": {"bar": "missed, with an error in a change of 20%, against a bar of 13% and 44% for predicting no change", "least_change_taken_as_resolved": "22%"}, "refractive index": {"bar": "missed, with an error in a change of 11%, against a bar of 3.5% and 22% for predicting no change", "least_change_taken_as_resolved": "13%"}, "mean bond length": {"bar": "missed, with an error in a change of 2.7% among films, against a bar of 2% and 22% for predicting no change", "least_change_taken_as_resolved": "4%"}, "mean coordination number": {"bar": "missed, with an error in a change of 13% (15% among films), against a bar of 10% and 69% for predicting no change", "least_change_taken_as_resolved": "17%"}}, "failed": {"Tauc gap, between like materials": "an error in a change of 29%, against a bar of 9% and 24% for predicting no change"}}, "atoms_in_the_cell": {"Ga": 12, "Ge": 24, "Te": 64}, "density_g_per_cm3": 5.475, "youngs_modulus_gpa": 25.714, "mean_coordination": 2.8, "mean_bond_length_angstrom": 2.683, "formation_energy_ev_per_atom": -0.046, "static_dielectric_constant": 23.426, "refractive_index": 4.225, "tauc_gap_ev": 0.577, "bulk_modulus_gpa": 20.153, "shear_modulus_gpa": 9.987, "electronic_dielectric_constant": 14.151, "hse06_gap_between_levels_at_gamma_ev": 0.8, "failures": [], "structure_from_the_learned_potential": {"cubic_cell_side_angstrom": 14.852, "positions_angstrom": {"Ga": [[6.182, 3.641, 7.797], [7.248, 4.025, 1.168], [2.109, 13.403, 7.591], [13.491, 13.991, 1.458], [3.273, 4.909, 12.238], [4.228, 0.068, 5.493], [2.023, 6.825, 9.162], [12.475, 1.538, 5.223], [8.005, 0.66, 8.788], [13.031, 9.302, 13.845], [5.911, 3.218, 4.113], [0.02, 11.729, 11.055]], "Ge": [[9.671, 8.093, 12.648], [6.363, 1.637, 12.191], [12.892, 1.689, 8.64], [2.424, 12.164, 4.475], [5.403, 13.215, 12.956], [7.538, 14.483, 2.524], [13.749, 0.395, 12.183], [12.189, 6.974, 5.212], [10.034, 13.275, 5.02], [5.428, 11.011, 2.856], [6.338, 7.124, 2.58], [1.471, 11.906, 0.601], [10.99, 1.868, 1.493], [3.02, 4.832, 1.441], [0.593, 2.161, 1.787], [11.166, 5.358, 6.903], [11.037, 5.669, 0.116], [0.256, 3.939, 11.036], [14.609, 6.226, 3.043], [5.199, 7.671, 7.143], [8.161, 11.206, 11.084], [7.92, 10.227, 6.808], [2.373, 10.215, 8.661], [11.077, 2.139, 10.299]], "Te": [[11.868, 10.045, 1.193], [5.089, 13.529, 1.658], [6.232, 12.824, 10.505], [2.726, 10.252, 2.769], [2.906, 14.497, 3.137], [6.71, 0.774, 5.027], [14.497, 9.871, 9.083], [6.105, 9.887, 0.482], [5.871, 4.426, 12.268], [3.976, 0.525, 12.956], [12.126, 5.521, 3.011], [11.418, 9.852, 11.821], [3.825, 6.705, 3.115], [2.431, 1.065, 7.041], [11.369, 7.559, 8.522], [14.394, 7.223, 10.014], [2.338, 12.679, 10.157], [14.363, 0.5, 3.647], [9.141, 2.797, 14.746], [0.43, 12.026, 6.089], [4.243, 10.941, 13.611], [4.377, 4.026, 5.983], [6.264, 8.632, 4.902], [10.804, 5.801, 12.125], [9.445, 11.835, 13.262], [12.27, 2.562, 12.567], [0.716, 7.313, 0.884], [7.534, 8.66, 11.255], [0.284, 1.352, 10.068], [11.571, 11.102, 5.684], [2.68, 7.33, 12.983], [13.187, 3.15, 0.758], [14.131, 11.592, 2.241], [9.004, 7.622, 6.991], [6.523, 6.063, 8.78], [5.831, 9.85, 8.478], [12.241, 14.577, 7.114], [9.665, 11.492, 8.893], [8.142, 13.27, 7.255], [6.573, 6.043, 14.491], [14.55, 8.034, 4.934], [10.352, 8.882, 4.64], [2.697, 4.375, 9.672], [7.842, 4.984, 3.566], [12.695, 13.175, 11.036], [9.586, 4.134, 9.561], [8.385, 12.067, 3.314], [3.529, 8.455, 10.585], [4.384, 12.354, 6.227], [9.539, 0.166, 10.794], [5.61, 1.587, 9.445], [1.306, 4.148, 3.584], [13.463, 3.561, 6.84], [13.466, 6.67, 13.911], [0.348, 14.602, 14.288], [0.545, 10.338, 13.293], [1.578, 3.26, 13.289], [11.044, 14.25, 0.775], [2.614, 7.53, 6.724], [10.25, 2.1, 3.976], [8.721, 2.724, 7.242], [7.582, 13.79, 14.256], [4.963, 2.704, 1.729], [9.651, 8.108, 0.432]]}}, "structure_relaxed_by_dft": {"cubic_cell_side_angstrom": 14.827, "positions_angstrom": {"Ga": [[6.169, 3.672, 7.811], [7.301, 4.043, 1.134], [2.184, 13.446, 7.664], [13.54, 13.937, 1.493], [3.21, 4.913, 12.244], [4.128, 0.115, 5.418], [1.898, 6.863, 9.255], [12.415, 1.588, 5.253], [7.989, 0.675, 8.723], [13.012, 9.252, 13.875], [5.934, 3.274, 4.106], [0.04, 11.663, 10.946]], "Ge": [[9.626, 8.093, 12.675], [6.458, 1.664, 12.18], [12.939, 1.663, 8.632], [2.375, 12.085, 4.436], [5.424, 13.256, 12.941], [7.506, 14.489, 2.504], [13.763, 0.329, 12.201], [12.139, 6.966, 5.171], [10.137, 13.197, 4.971], [5.389, 10.972, 2.875], [6.399, 7.276, 2.523], [1.463, 11.878, 0.488], [11.001, 1.823, 1.507], [3.064, 4.827, 1.289], [0.67, 2.062, 1.813], [11.145, 5.435, 6.979], [11.051, 5.557, 0.1], [0.115, 3.93, 11.097], [14.65, 6.205, 2.997], [5.074, 7.63, 7.183], [8.214, 11.246, 11.081], [7.827, 10.151, 6.746], [2.182, 10.184, 8.3], [11.1, 2.103, 10.265]], "Te": [[11.889, 9.906, 1.302], [5.03, 13.465, 1.642], [6.292, 12.887, 10.499], [2.743, 10.136, 2.744], [2.797, 14.453, 3.075], [6.634, 0.801, 5.02], [14.314, 9.827, 8.995], [6.135, 9.949, 0.465], [5.826, 4.425, 12.197], [4.044, 0.622, 12.967], [12.239, 5.278, 3.127], [11.398, 9.826, 11.859], [3.86, 6.752, 2.983], [2.372, 1.118, 7.004], [11.069, 7.652, 8.563], [14.244, 7.243, 10.066], [2.379, 12.636, 10.17], [14.316, 0.483, 3.718], [9.159, 2.734, 14.698], [0.515, 11.833, 6.281], [4.291, 10.956, 13.536], [4.401, 4.137, 5.966], [6.098, 8.642, 4.948], [10.75, 5.788, 12.139], [9.482, 11.795, 13.311], [12.241, 2.48, 12.59], [0.801, 7.182, 0.775], [7.48, 8.721, 11.311], [0.344, 1.339, 10.146], [11.53, 10.937, 5.575], [2.909, 7.372, 13.04], [13.237, 3.088, 0.761], [14.208, 11.532, 2.243], [8.806, 7.511, 6.995], [6.433, 6.064, 8.868], [5.776, 9.83, 8.478], [12.258, 14.534, 7.092], [9.622, 11.449, 8.814], [8.149, 13.281, 7.15], [6.668, 6.028, 14.363], [14.463, 8.118, 4.79], [10.217, 8.773, 4.505], [2.57, 4.386, 9.709], [7.855, 5.063, 3.513], [12.703, 13.162, 10.933], [9.613, 4.141, 9.577], [8.406, 12.079, 3.311], [3.429, 8.512, 10.577], [4.348, 12.388, 6.199], [9.474, 0.186, 10.768], [5.594, 1.621, 9.448], [1.451, 4.122, 3.474], [13.468, 3.563, 6.848], [13.475, 6.606, 13.825], [0.466, 14.541, 14.304], [0.54, 10.283, 13.217], [1.438, 3.396, 13.395], [11.084, 14.162, 0.834], [2.445, 7.576, 6.764], [10.191, 2.096, 3.972], [8.71, 2.785, 7.221], [7.594, 13.814, 14.252], [5.043, 2.693, 1.705], [9.705, 8.011, 0.513]]}}, "run_times": ["melt and quench on a learned NEP in LAMMPS, and an anneal on PET-MAD-S 1.6, 6 runs (100 atoms): 1,118 to 1,281 s each on 4 vCPUs (AMD EPYC).", "r²SCAN+rVV10 relaxation in VASP, 6 runs (100 atoms): 511 to 1,181 s each on 16 vCPUs (AMD EPYC, Intel Xeon).", "r²SCAN response to a field in VASP, 3 runs (100 atoms): 2,483 to 3,277 s each on 16 vCPUs (AMD EPYC, Intel Xeon).", "r²SCAN+rVV10 force constants in VASP, 3 runs (100 atoms): 496 to 831 s each on 16 vCPUs (AMD EPYC, Intel Xeon).", "r²SCAN+rVV10 elastic constants in VASP, 6 runs (100 atoms): 1,024 to 1,673 s each on 16 vCPUs (AMD EPYC, Intel Xeon).", "HSE06 levels in VASP, 4 runs (100 atoms): 226 to 297 s each on 16 vCPUs (AMD EPYC, Intel Xeon).", "r²SCAN optical spectrum in VASP, 4 runs (100 atoms): 511 to 814 s each on 16 vCPUs (AMD EPYC, Intel Xeon).", "r²SCAN response to a field in VASP, with no result: 88 s on 16 vCPUs (AMD EPYC)."]}